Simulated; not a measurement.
{"formula": "CaCu3O4", "space_group": "Cmmm", "property": "magnetic ground state among collinear orders", "method": {"name": "r²SCAN+U (U = 3 eV on Cu)", "program": "dft", "known_error": "It can choose the wrong order, or give one to a crystal that really has none, and on three antiferromagnets of divalent Cu in our tests, r²SCAN with a U made the strongest coupling 1.3 to 1.9 times the measured one. Its competing phases and elements may have used one too. Put on one zero, their energies agreed within 0.13 meV per atom in nine of ten, but about one magnetic run in fifty ended in another state."}, "notes": ["The moments are spins alone, and a site's is that within a sphere whose radius is about 0.4 of its atom's shortest bond.", "A label such as Cu1 counts that element's sites, in the structure's order.", "In our tests on ten oxides and oxychlorides of divalent Cu, the gap in r²SCAN with a U missed measured ones by 0.4 eV on average, and was from 1.0 too narrow to 0.4 too wide."], "caution": "Some of these results are doubtful; see the notes after them.", "structure": {"cell": {"a": 5.436, "b": 10.862, "c": 3.262}, "sites": [["Ca", "2a", 0, 0, 0], ["Cu", "2c", 0.5, 0, 0.5], ["Cu", "4j", 0, 0.2509, 0.5], ["O", "8q", 0.2467, 0.1236, 0.5]], "relaxed_in": "r²SCAN+U (U = 3 eV on Cu)", "starting_structure": "a calculated one from the Alexandria database"}, "values": {"magnetic_order": "antiferromagnetic", "kind_of_order_is_decided_in_this_method": true, "net_moment_μB_per_formula_unit": 0.0, "site_moments_μB": {"Cu1": [0.58, -0.58], "Cu2": [0.63, -0.63], "O": [0.08, -0.08]}, "list_of_orders": [{"order": "the ground state's order (spins opposed in all of the Cu1–Cu2 pairs at 2.71 Å, none of the Cu2–Cu2 pairs at 2.72 Å, all of the Cu1–Cu1 pairs at 3.26 Å and all of the Cu1–Cu2 pairs at 3.85 Å)", "energy_meV_per_magnetic_atom": -1.7}, {"order": "spins opposed in none of the Cu1–Cu2 pairs at 2.71 Å, all of the Cu2–Cu2 pairs at 2.72 Å, all of the Cu1–Cu1 pairs at 3.26 Å and all of the Cu1–Cu2 pairs at 3.85 Å", "energy_meV_per_magnetic_atom": -1.4}, {"order": "spins opposed in all of the Cu1–Cu2 pairs at 2.71 Å, none of the Cu2–Cu2 pairs at 2.72 Å, none of the Cu1–Cu1 pairs at 3.26 Å and all of the Cu1–Cu2 pairs at 3.85 Å", "energy_meV_per_magnetic_atom": 0}]}, "ground_state": {"method": "r²SCAN+U", "program": "dft", "energy_above_hull_meV_per_atom": 60}, "notes_on_the_results": {"notes": ["By their coarse meshes of k-points, the list's energies can be several meV off.", "The crystal lies 60 meV per atom above another structure of this formula, one from the Materials Project in space group Pm-3n.", "Spins are opposed in all of the Cu1–Cu2 pairs at 2.71 Å and in none of the Cu2–Cu2 pairs at 2.72 Å. The pairs that O bridges at over 140° are Cu–O–Cu at 3.85 Å (178°), all opposed.", "This is the lowest state found from 15 collinear starts. The list's distances and energies, per Cu, are from rougher runs with fewer k-points, on the structure relaxed from parallel spins. With the full k-points, and relaxed only where that promised a gain, this state lies 1.7 meV per Cu below the state that parallel spins led to. Relaxing this order promised next to no gain, so its structure is the one to which the parallel start relaxed. Some spins of a parallel start turned over by themselves, so there is no relaxed parallel state to compare with. The list leaves out further states, from +0.3 up.", "By our own fit to the orders' energies, the couplings compete. So a non-collinear order, which this search leaves out, may be lower.", "The electrons with a U may settle in several states, and this is the lowest that a search found in this cell."]}}